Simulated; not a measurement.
{"formula": "GdIrI6", "space_group": "C2", "property": "band gap", "method": {"name": "HSE06, without phonons or spin–orbit coupling, but for the values that name the coupling", "program": "dft", "known_error": "In our tests on nine compounds of Pd, Pt or Ir without moments, none an oxide, fluoride or chloride, HSE06 missed the measured gap by 0.3 eV on average, either way."}, "notes": ["The least direct gap is taken within one spin.", "HSE06's band edges were sought on its k-mesh, at points where the ground state's bands lie at or near their edges, and where its own levels pointed to a narrower gap. So a place that symmetry doesn't fix is usually taken from those bands, and is only rough.", "That is with the moments along c, and is only an estimate, since a magnet's band edges may be other states in the two methods.", "Coordinates of k are in the reciprocal axes of the conventional cell.", "The remaining notes are on the crystal's structure and ground state.", "r²SCAN+rVV10 can choose the wrong magnetic order, or give one to a crystal that really has none."], "caution": "The crystal's structure or ground state is in some doubt; see the notes after the results.", "structure": {"cell": {"a": 7.178, "b": 12.38, "c": 7.165, "beta": 109.02}, "sites": [["Gd", "2a", 0, 0, 0], ["Ir", "2a", 0, 0.6678, 0], ["I", "4c", 0.2348, 0.8157, 0.2449], ["I", "4c", 0.2214, 0.5146, 0.2413], ["I", "4c", 0.2256, 0.6727, 0.7635]], "relaxed_in": "r²SCAN+rVV10", "starting_structure": "a calculated one from the Open Quantum Materials Database"}, "values": {"band_gap_eV": 2.51, "gap_type": "between opposite spins", "valence_top_at": "near k = (0.49, 0, −0.52)", "conduction_bottom_at": "zone-boundary point k = (0, 1, 0.5)", "least_direct_gap_eV": 2.65, "least_direct_gap_at": "near k = (0.42, 0, −0.42)", "band_gap_with_spin_orbit_eV": 2.38}, "ground_state": {"method": "r²SCAN+rVV10", "program": "dft", "energy_above_hull_meV_per_atom": 61, "band_gap_eV": 1.65, "band_gap_with_spin_orbit_eV": 1.52, "magnetic_order": "ferromagnetic", "kind_of_order_is_decided_in_this_method": false}, "notes_on_the_results": {"notes": ["The valence top is in the majority spin, and the conduction bottom in the other.", "The gap with spin–orbit coupling is HSE06's, less the 0.13 eV that the coupling takes from the gap in r²SCAN+rVV10 on this structure.", "The remaining notes are on the crystal's structure and ground state.", "The magnetic order is undecided, since the lowest states are too close to rank with confidence. The spins lie 7.2 Å or more apart and hardly couple, so they would be paramagnetic at all but the lowest temperatures."]}, "run_times": {"this_property": ["HSE06 single point with band energies (8 atoms, 3×3×3 k-mesh, bands at 9 k-points, spin-polarised): 66 s on 16 vCPUs (Intel Xeon)."]}}